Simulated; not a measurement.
{"formula": "SbOF", "space_group": "Pbca", "property": "large polarons", "method": {"name": "r²SCAN+rVV10, by Fröhlich's model and Feynman's solution of it, from the band masses, the Born charges and the vibrations at Γ, with the response to a field in r²SCAN", "program": "dft", "known_error": "In our tests on six simple semiconductors and halides, the electrons' coupling lay within 20% of the value that follows from measurements in five (listed by Devreese, arXiv:cond-mat/0004497) and was half of it in CuCl (whose measured phonon we took from memory), and holes, edges of d or f bands and compounds of Pb, Bi or Po weren't tested."}, "notes": ["Spin–orbit coupling is left out. Where an edge is made of the levels of Sb, other than s levels, it can change that carrier's mass severalfold, and the other values change with the mass.", "Masses are in electron masses, at the polar phonons' energy from each band edge, and α is the Fröhlich coupling. The model leaves out short-range forces, which can trap a carrier whatever its α.", "The remaining notes are on the crystal's structure and ground state.", "The gap in r²SCAN+rVV10 is typically 20 to 30% too narrow, by our tests."], "caution": "Some of these results are doubtful; see the notes after them.", "structure": {"cell": {"a": 5.447, "b": 12.181, "c": 11.657}, "sites": [["Sb", "8c", 0.1826, 0.2104, 0.1452], ["Sb", "8c", 0.2215, 0.5079, 0.3871], ["O", "8c", 0.0702, 0.0858, 0.0463], ["O", "8c", 0.1276, 0.6247, 0.2631], ["F", "8c", -0.0037, 0.6911, 0.0535], ["F", "8c", -0.0009, 0.091, 0.8031]], "relaxed_in": "r²SCAN+rVV10", "starting_structure": "a calculated one from the Materials Project"}, "values": {"electron_frohlich_coupling": 2.96, "electron_polaron_binding_meV": 149, "electron_polaron_mass_m_e": 1.4, "hole_frohlich_coupling": 6.39, "hole_polaron_binding_meV": null, "hole_polaron_mass_m_e": null, "mean_longitudinal_polar_phonon_meV": 48}, "ground_state": {"method": "r²SCAN+rVV10", "program": "dft", "energy_above_hull_meV_per_atom": 0, "magnetic_order": "none"}, "notes_on_the_results": {"notes": ["ε∞ is 3.75 and ε₀ is 13.5, and 1/ε∞ − 1/ε₀, as a mean over directions, is 0.190. The longitudinal polar modes that screen most lie between 16 and 86 meV. One mean stands for them only roughly.", "Electrons, at Γ: the conductivity mass is 0.77, and α uses ⟨√m⟩² = 0.77. Summed over the polar modes, α is 2.96, and with a mean phonon of 48 meV the length √(ħ/2mω) is 10.1 Å. The polaron is bound by 149 meV, and its mass is 1.4.", "Holes, at Γ: the conductivity mass is 3.0, and α uses ⟨√m⟩² = 3.6. Summed over the polar modes, α is 6.39, and with a mean phonon of 48 meV the length √(ħ/2mω) is 4.7 Å. The polaron is bound by 348 meV, and its mass is 36. By direction and band, the masses run from about 2.0 to 10 or more, so one mass stands for them only roughly. The polaron's binding and mass count as no value, since so strongly coupled a carrier may well trap itself and hop, which a large polaron's model doesn't describe."]}, "run_times": {"this_property": ["r²SCAN+rVV10 finite-difference Γ-point phonons with their ground state (48 atoms, 12 k-points): 7.2 min on 16 vCPUs (Intel Xeon).", "r²SCAN DFPT permittivity and Born charges with their ground state (48 atoms, 12 k-points, further k-points of its own for the field's response): 2.7 min on 4 vCPUs (AMD EPYC 9R45).", "r²SCAN+rVV10 single point with band energies (48 atoms, 12 k-points, bands at 56 k-points): 70 s on 16 vCPUs (Intel Xeon).", "Together these used 2.4 vCPU-hours."]}}